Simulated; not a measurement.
{"formula": "RbV(SO4)2", "space_group": "R-3", "property": "lattice thermal conductivity", "of": {"temperature_K": 600}, "method": {"name": "the phonons' Boltzmann equation with three-phonon, four-phonon and isotope scattering but none by spins, and wave-like tunnelling between branches, on forces from r²SCAN+U", "program": "The DFT code, phono3py 4.13 and FourPhonon 1.3, with our own scripts for the force constants", "known_error": "In our test of r²SCAN near 300 K on 7 crystals with such strongly damped phonons, it was typically a factor of 1.4 from the measured value, and mostly too low. None of those was a metal or a magnet, or held hydrogen."}, "notes": ["The crystal is taken as perfectly ordered, and any mixing of its elements on one kind of site, as in a solid solution, would usually lower the conductivity, and greatly if their masses differ widely.", "The conductivity is a mean over directions, for the perfect lattice as it is at 0 K, whether or not that survives to this temperature.", "The force constants were fitted to the forces in 118 randomly displaced supercells, with Born charges found by perturbation theory with PBEsol+U, on the crystal as relaxed in that, with a U of 2.4 eV on V.", "The forces are those of the ferromagnetic state that was calculated, at 0 K. Heat that the spins carry is left out, and so is their scattering of phonons. That scattering would lower the lattice's part, above all where the spins are disordered. In our test at 300 K, MnF₂, MnO and MnTe, and NiO and Fe₂O₃ with a U, came out at 0.7 to 1.4 times their measured conductivities, but Cr₂O₃ at 3.4 times.", "The strongest bonds set the cubic forces' share, which says little of a loosely held atom.", "The carriers' medians are weighted by the heat that each mode carries, and that of the free path needn't be the product of the other two. These medians follow whichever modes still carry the heat, so more scattering can raise them.", "The carriers' speed along a direction is only its part that way, and the figures that name no direction are of the mean.", "Branches are counted from the lowest at each wavevector.", "The phonons' mesh has 729 wavevectors, and a listed mode's share of the heat is that of all its equivalent wavevectors together. The modes nearest Γ also stand for the longer waves that the mesh misses, so their shares, and those of the lowest frequencies, depend on the mesh. The four-phonon rates are sampled at random, so the lifetime and share of a mode that is scattered mostly that way can be far off.", "Tunnelling between branches is in the conductivity, and is left out of the shares of the heat and of the medians.", "An element's sites are numbered in the order in which the structure lists them.", "The heat capacity and the diffusivity too are the vibrations' alone.", "Wavevectors q are in the reciprocal axes of the conventional cell.", "The remaining notes are on the crystal's structure and ground state.", "In our tests on oxides, the gap in r²SCAN with a U missed measured ones by 0.5 eV on average, and was about as often too wide as too narrow.", "r²SCAN+U can choose the wrong magnetic order, or give one to a crystal that really has none."], "caution": "Some of these results are doubtful; see the notes after them.", "values": {"conductivity_W_per_m_K": 1.4, "conductivity_by_axis_W_per_m_K": {"a": 1.7, "b": 1.7, "c": 0.72}, "isotopically_pure_conductivity_W_per_m_K": 1.4, "conductivity_in_100_nm_grains_W_per_m_K": 1.3, "conductivity_by_axis_within_one_100_nm_grain_W_per_m_K": {"a": 1.6, "b": 1.6, "c": 0.66}, "frequency_below_which_heat_is_carried_in_100_nm_grains_cm-1": {"50%": 81, "90%": 457}, "percent_of_heat_by_the_lowest_three_branches_in_100_nm_grains": 48, "lattice_thermal_diffusivity_mm2_per_s": 0.54, "isochoric_heat_capacity_MJ_per_m3_K": 2.54, "heat_carriers": {"median_free_path_nm": 1.9, "median_speed_km_per_s": 2.6, "median_lifetime_ps": 0.81, "percent_of_heat_capacity_that_carries_half_the_heat": 3.1}, "heat_carriers_along_the_best_direction": {"median_speed_km_per_s": 2.1, "median_lifetime_ps": 0.72, "percent_of_heat_capacity_that_carries_half_the_heat": 2.3}, "heat_carriers_along_the_worst_direction": {"median_speed_km_per_s": 1.8, "median_lifetime_ps": 2.1, "percent_of_heat_capacity_that_carries_half_the_heat": 0.4}, "frequency_below_which_heat_is_carried_cm-1": {"50%": 71, "90%": 415}, "percent_of_heat_by_frequency_cm-1": {"0 to 200": 73, "200 to 400": 17, "400 to 600": 3, "600 to 800": 1, "800 to 1000": 0, "1000 to 1200": 5, "over 1200": 2}, "percent_of_heat_by_branch": {"1": 18, "2": 17, "3": 16, "4": 4, "5": 6, "6": 6, "7 to 36": 33}, "modes_that_carry_the_most_heat": [{"branch": 2, "at": "q = (1/9, 0, 1/3)", "equivalent_wavevectors": 6, "frequency_cm-1": 28, "speed_km_per_s": 2.9, "lifetime_ps": 12, "percent_of_heat": 3.8}, {"branch": 2, "at": "q = (1/9, 0, 0)", "equivalent_wavevectors": 6, "frequency_cm-1": 31, "speed_km_per_s": 3.5, "lifetime_ps": 6.3, "percent_of_heat": 3.6}, {"branch": 3, "at": "q = (0, 1/9, 1/3)", "equivalent_wavevectors": 6, "frequency_cm-1": 44, "speed_km_per_s": 4.2, "lifetime_ps": 4.9, "percent_of_heat": 3.5}, {"branch": 3, "at": "q = (1/9, 0, 0)", "equivalent_wavevectors": 6, "frequency_cm-1": 45, "speed_km_per_s": 4.8, "lifetime_ps": 3.1, "percent_of_heat": 3.5}, {"branch": 1, "at": "q = (0, 0, 1/3)", "equivalent_wavevectors": 2, "frequency_cm-1": 12, "speed_km_per_s": 2.7, "lifetime_ps": 51, "percent_of_heat": 2.6}, {"branch": 1, "at": "q = (1/9, 0, 0)", "equivalent_wavevectors": 6, "frequency_cm-1": 24, "speed_km_per_s": 2.9, "lifetime_ps": 4.4, "percent_of_heat": 1.8}, {"branch": 1, "at": "q = (1/9, 0, 1/3)", "equivalent_wavevectors": 6, "frequency_cm-1": 20, "speed_km_per_s": 2.4, "lifetime_ps": 7.8, "percent_of_heat": 1.7}, {"branch": 1, "at": "q = (0, 1/9, 1/3)", "equivalent_wavevectors": 6, "frequency_cm-1": 26, "speed_km_per_s": 3.0, "lifetime_ps": 3.7, "percent_of_heat": 1.3}], "heat_capacity_weighted_anharmonic_linewidth_percent_of_frequency": 7.0, "that_linewidth_without_four_phonon_scattering_percent": 4.0, "cubic_forces_at_classical_thermal_displacements_percent_of_harmonic": 19, "four_phonon_percent_of_heat_carrying_phonons_scattering": 29, "tunnelling_percent_of_conductivity": 34}, "structure": {"cell": {"a": 4.84, "c": 24.854}, "sites": [["Rb", "3a", 0, 0, 0], ["V", "3b", 0, 0, 0.5], ["S", "6c", 0, 0, 0.2344], ["O", "6c", 0, 0, 0.2928], ["O", "18f", 0.029, 0.3946, 0.8808]], "relaxed_in": "r²SCAN+U (U = 1 eV on V)", "starting_structure": "a calculated one from the Alexandria database"}, "ground_state": {"method": "r²SCAN+U", "program": "dft", "energy_above_hull_meV_per_atom": 0, "magnetic_order": "ferromagnetic", "kind_of_order_is_decided_in_this_method": false}, "notes_on_the_results": {"notes": ["The conductivity would be 37% higher without four-phonon scattering, and unchanged in the relaxation-time approximation.", "Our own correction for the longest sound waves, which phono3py's mesh samples poorly, gives 6% of the conductivity.", "The grains' walls are taken to scatter every phonon. The conductivity in grains includes 0.46 W/(m K) of tunnelling, which was calculated again with the walls' scattering added to the modes' widths. The values by axis within one grain include tunnelling.", "Tunnelling isn't calculated again for the mean values without four-phonon scattering and with one isotope of each element, but is held at 0.46 W/(m K).", "By the fitted force constants, the lowest optical mode at Γ is 68 cm⁻¹, moving the atoms mostly along c, with 74% of its kinetic energy on Rb and 16% on O (13% on O2); and the lowest mode of the waves that double the cell, at q = (0, 1/2, 1), is 30 cm⁻¹, moving the atoms mostly along c, with 75% of its kinetic energy on Rb and 17% on O. Under 40 cm⁻¹ the fit can be off by tens of cm⁻¹, and can hide a weak instability. A mode can be low because its atoms are heavy, so these shares needn't show which atom is held most loosely.", "At 600 K its phonons are strongly damped. Heat then also shifts their frequencies, which is left out, and can change the value by a third or more.", "A separate calculation of its harmonic spectrum, by frozen waves, found no imaginary mode at its own wavevectors.", "The remaining notes are on the crystal's structure and ground state.", "The magnetic order is undecided, since the lowest states are too close to rank with confidence."]}, "run_times": {"this_property": ["Drawing of randomly displaced supercells: 2 s on 4 vCPUs (AMD EPYC).", "r²SCAN+U single point, 122 runs (spin-polarised): from 7 s (36 atoms, 2×2×2 k-mesh) to 1.8 min (60 atoms, 16 k-points) on 16 vCPUs, summing to 61 min.", "PBEsol+U single point, 5 runs (12 atoms, spin-polarised): from 5 s (32 k-points, light settings) to 18 s (256 k-points) on 4 vCPUs (Intel Xeon), summing to 44 s.", "PBEsol+U search for the lowest filling of the orbitals, 2 runs (12 atoms, 25 k-points, spin-polarised, light settings): 4 to 16 s each on 4 vCPUs (Intel Xeon).", "PBEsol+U relaxation (12 atoms, 64 k-points, spin-polarised, 6 steps): 15 s on 4 vCPUs (Intel Xeon).", "PBEsol+U single point with band energies (12 atoms, 256 k-points, bands at 69 k-points, spin-polarised): 8 s on 16 vCPUs (Intel Xeon).", "PBEsol+U single point with band energies (12 atoms, 256 k-points, bands at 27 k-points, spin-polarised): 17 s on 4 vCPUs (Intel Xeon).", "PBEsol+U DFPT permittivity and Born charges with their ground state (12 atoms, 108 k-points, further k-points of its own for the field's response, spin-polarised): 14 s on 16 vCPUs (AMD EPYC).", "phono3py and FourPhonon, phonon Boltzmann transport with three-phonon scattering and randomly sampled four-phonon processes, after a fit of force constants to given forces (12 atoms, 729 three-phonon q-points): 3.8 min on 16 vCPUs (Intel Xeon).", "Together these used 17 vCPU-hours."]}}